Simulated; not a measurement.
{"formula": "Eu3FeO6", "space_group": "Cmc2_1", "property": "Bader charges", "method": {"name": "r²SCAN+U (U = 2.5 eV on Fe), with Bader's analysis of the density", "program": "our DFT code", "known_error": "In our tests on over 100 crystals, our DFT code's and VASP's mean charges of an element differed by 0.01 e in the median, and by about 0.3 e at most, in perchlorates, where our DFT code's match a calculation with all the electrons."}, "notes": ["A Bader charge is not an oxidation state: in a salt it's usually smaller, and in an alloy it also counts how the atoms share the space.", "Our own script averages the atoms' charges, and gives any maximum of the density on a bond between two like atoms of a non-metal or metalloid to those atoms.", "The remaining notes are on the crystal's structure and ground state.", "r²SCAN puts Eu's filled 4f levels too high, which narrows the gap of a compound of divalent Eu or closes it, and its volume can be 5% too small. It also binds trivalent Eu too weakly, by about 0.6 eV for each Eu atom beyond its usual error, in our test against measurement.", "Beside the open 4f shell of trivalent Ce, Eu or Yb, the gap in r²SCAN+U usually opens at the 4f levels, and was 4 to 8 times too narrow in our tests on five oxides.", "r²SCAN+U can choose the wrong magnetic order, or give one to a crystal that really has none."], "caution": "The crystal's structure or ground state is in some doubt; see the notes after the results.", "values": {"mean_charges_e": {"Eu": 2.07, "Fe": 1.72, "O": -1.32}, "mean_basin_volumes_Å3": {"Eu": 15.1, "Fe": 10.3, "O": 14.3}}, "structure": {"cell": {"a": 9.02, "b": 11.369, "c": 5.515}, "sites": [["Eu", "4a", 0, 0.1056, 0], ["Eu", "8b", 0.1928, 0.3937, 0.0394], ["Fe", "4a", 0, 0.3083, 0.5761], ["O", "4a", 0, 0.2851, 0.2377], ["O", "4a", 0, 0.4588, 0.7232], ["O", "8b", 0.155, 0.2363, 0.7551], ["O", "8b", 0.1602, 0.0155, 0.2713]], "relaxed_in": "r²SCAN+U (U = 2.5 eV on Fe)", "starting_structure": "a calculated one from the Materials Project"}, "ground_state": {"method": "r²SCAN+U", "program": "our DFT code", "energy_above_hull_meV_per_atom": 2, "magnetic_order": "ferrimagnetic"}, "notes_on_the_results": {"notes": ["The remaining notes are on the crystal's structure and ground state.", "Its Eu has a moment of about 6 μB, which marks it as trivalent, or nearly so. The real trivalent ion has no moment in its ground state, since its orbital moment, which is left out here, cancels its spin. r²SCAN+U also puts its one empty majority-spin 4f level at or just above the Fermi level, which closes any real gap or makes it far too narrow."]}, "run_times": {"this_property": ["Our DFT code, r²SCAN+U single point with Bader charges (20 atoms, 128 k-points, spin-polarised): 1.9 min on 16 vCPUs (AMD EPYC)."]}}